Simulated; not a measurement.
{"formula": "AgSnO(PO4)", "space_group": "C2/c", "property": "doping limits", "method": {"name": "r²SCAN supercells of the charged native defects, at one k-point, corrected for their size, and set against HSE06's band edges", "program": "VASP 6.6.1, with our DFT code for the band edges and the permittivity, and pydefect 0.10.1 for the correction", "known_error": "Where two crystals' limits differed by 0.75 eV or more, the one with the lower value had reached the higher measured carrier density in 26 of 26 p-type pairs, mostly against three oxides, and 36 of 47 n-type ones, and in wide gaps the limits can be too hopeful by 0.7 eV or more."}, "notes": ["The limits are from vacancies of Ag, Sn, P and O; the vacancy of a whole PO₄ ion; interstitial Ag, Sn, P and O; the antisites O on Ag, O on P, O on Sn, Ag on O, P on O, P on Ag, P on Sn, Sn on O, Sn on Ag, Ag on Sn and Sn on P. Net charges are in brackets, with any spin. With its electrons paired, each is taken at its usual charges, or, if it has none, at growing charges of both signs, up to one that is too great for it, and beyond 4 only as far as its ions' full charges lead. Unpaired electrons are tried where one of those states has a level for them. A listed state needn't be the defect's stable one anywhere in the gap, and at a high charge may include carriers that the host traps beside it. No molecular ion was calculated as an interstitial. The supercell has 80 atoms, and its images lie 10.3 Å apart. There, at one mean-value k-point, away from Γ, VASP relaxed 186 defect structures with PBEsol, and then, with r²SCAN, each defect's best at each charge that it held. A relaxation stops, often at its first step in the second functional, once it is predicted to gain under 4 meV more in the first or 8 meV in the second, and that gain is counted. One that runs out of steps may have up to 50 meV left. The size correction (after Kumagai and Oba) uses a static permittivity of 8.1 to 11.5 by axis.", "A limit is the Fermi level at which the first of these native defects costs nothing, and says nothing of whether a dopant dissolves or is shallow.", "The remaining notes are on the crystal's structure and ground state.", "r²SCAN puts Cu's and Ag's filled d levels too high, so such a compound's gap is typically 0.8 to 1.5 eV too narrow, and can close."], "caution": "Some of these results are doubtful; see the notes after them.", "values": {"host_band_gap_eV": 3.19, "p_type_limit_above_valence_band_eV": -0.06, "n_type_limit_below_conduction_band_eV": 1.32, "growth_for_these_limits": "the one that needs the least gas", "are_only_lower_bounds": true}, "structure": {"cell": {"a": 6.944, "b": 8.795, "c": 7.253, "beta": 116.1}, "sites": [["Ag", "4e", 0, 0.3363, 0.25], ["Sn", "4a", 0, 0, 0], ["P", "4e", 0, 0.6818, 0.25], ["O", "4e", 0, 0.0827, 0.25], ["O", "8f", 0.0905, 0.2173, 0.6317], ["O", "8f", 0.1779, 0.4233, 0.9006]], "relaxed_in": "r²SCAN", "starting_structure": "a calculated one from the Alexandria database"}, "ground_state": {"method": "r²SCAN", "program": "our DFT code", "energy_above_hull_meV_per_atom": 30, "magnetic_order": "none"}, "notes_on_the_results": {"notes": ["Aligned by the mean electrostatic potential, HSE06's valence-band top lies 0.94 eV below r²SCAN's, and its conduction-band bottom 0.35 eV above r²SCAN's, whose gap is 1.91 eV with the supercell's settings. These values leave out spin–orbit coupling, which narrows the ground state's gap by 0.06 eV. The chemical potentials are bounded by the crystal's competing phases, calculated in our DFT code with r²SCAN at 0 K, and by O₂ at 1000 K and 1 bar, with free energies from CODATA and the NIST-JANAF tables. Any lower form of its own formula is ignored. These energies put the crystal 30 meV per atom above its competing phases of other formulas, so it is taken as level with them, which narrows the chemical potentials' range or fixes them.", "p-type limit: −0.06 eV, counted from the valence-band top into the gap, and so inside the band. Only with the Fermi level there would the O vacancy (2+) cost nothing. In a gap this wide, the error in that edge leaves it open whether p-type doping is hindered. This is with chemical potentials, counted from the elements at 0 K, of 0.00 eV for Ag, −3.84 eV for Sn, −6.33 eV for P and −0.88 eV for O, in equilibrium with elemental Ag, solid SnO₂ from the Materials Project, solid Ag₃PO₄ (structure by analogy) and solid AgSn₂(PO₄)₃ (structure by analogy). By these energies the crystal can't form from O₂ at 1000 K and 1 bar (−1.10 eV for O), so the growth that needs the least of that gas is taken, whether or not it is the best. For p-type doping it is usually the worst. The limit depends on how stable solid Ag₃PO₄ and solid AgSn₂(PO₄)₃ really are, for which only a predicted structure was used.", "In that growth, with the Fermi level at the valence-band top, the formation energies, in the order in which the donors would pin it, are 0.12 eV for the O vacancy (2+), 1.15 eV for the PO₄ vacancy (3+), 0.52 eV for interstitial Ag (+), 2.33 eV for interstitial Sn (4+), 2.99 eV for Sn on O (4+), 2.13 eV for interstitial Sn (2+), 1.27 eV for Sn on Ag (+), 2.73 eV for the PO₄ vacancy (2+, spin 1/2), 1.40 eV for P on Sn (+), 4.32 eV for Sn on O (3+, spin 1/2), 5.15 eV for interstitial P (3+), 4.05 eV for P on Ag (2+), 2.45 eV for Ag on O (+), 7.60 eV for P on O (3+), 5.91 eV for Sn on O (2+), 6.20 eV for interstitial P (2+, spin 1/2), 7.96 eV for P on O (2+, spin 1/2), 6.45 eV for O on P (+, spin 2), 7.58 eV for Sn on O (+, spin 1/2) and 9.17 eV for P on O (+). Where a defect costs more at a greater charge, by these energies it never takes that charge with the Fermi level in the gap. Around the O vacancy (2+), one P atom nearby moves 1.0 Å away from the site, and then has 4 O at 1.52 to 1.66 Å.", "n-type limit: 1.32 eV, counted from the conduction-band bottom into the gap. With the Fermi level there, the Ag vacancy (−) costs nothing. This is in the same growth. The limit depends on how stable solid Ag₃PO₄ and solid AgSn₂(PO₄)₃ really are, for which only a predicted structure was used.", "In that growth, with the Fermi level at the conduction-band bottom, the formation energies, in the order in which the acceptors would pin it, are −1.32 eV for the Ag vacancy (−), −1.12 eV for Ag on Sn (2−, spin 1/2), −1.09 eV for the Sn vacancy (3−, spin 1/2), −0.99 eV for Ag on Sn (3−), −1.24 eV for the Sn vacancy (4−), 1.06 eV for the P vacancy (4−, spin 1/2), 0.58 eV for interstitial O (2−), 1.58 eV for the P vacancy (5−), 0.39 eV for Sn on P (−), 1.66 eV for O on Sn (4−), 1.50 eV for O on Sn (3−, spin 1/2), 3.39 eV for O on P (6−, spin 1/2), 3.05 eV for O on Sn (5−, spin 1/2), 4.93 eV for O on P (7−), 4.54 eV for O on Sn (6−), 2.29 eV for O on Ag (3−), 4.20 eV for O on P (5−), 3.42 eV for O on P (4−, spin 1/2), 3.23 eV for O on P (3−), 2.25 eV for O on Sn (2−, spin 1), 4.33 eV for Ag on O (3−), 1.62 eV for interstitial O (−, spin 1/2), 1.81 eV for O on Ag (−), 3.80 eV for O on P (2−, spin 1/2), 11.11 eV for Sn on O (4−), 9.81 eV for Sn on O (3−, spin 1/2), 3.34 eV for Ag on O (−), 3.72 eV for O on Sn (−, spin 1/2), 8.54 eV for Sn on O (2−), 5.82 eV for O on P (−, spin 1), 8.42 eV for Sn on O (−, spin 1/2) and 9.17 eV for P on O (−). Where a defect costs more at a greater charge, by these energies it never takes that charge with the Fermi level in the gap. For a lower form of O on P (5−) and a lower form of Sn on O (4−) there is only a rough estimate from PBEsol, by which each would pin the Fermi level later. Around the Ag vacancy (−), its 5 nearest O (at first 2.23 to 2.63 Å away) move by under 0.05 Å on average.", "HSE06 often falls short in a gap this wide. DD-RSH-CAM, a hybrid whose exact exchange follows the crystal's screening in r²SCAN, puts the band edges 5.1 eV apart, by our DFT code and without spin–orbit coupling. In oxides that is often 0.5 eV or more too wide. With its edges in place of HSE06's, the same defects would give a p-type limit of 1.39 eV and an n-type limit of 1.77 eV. In our tests on four oxides and nitrides, published n-type limits lay within about 0.2 eV of DD-RSH-CAM's, and three p-type ones between the two hybrids'.", "Interstitial P (5+), interstitial P (4+), interstitial Sn (3+), O on Ag (+), O on P (3+), O on P (2+), O on Sn (2+), O on Sn (+), Ag on O (3+), Ag on O (2+), P on O (5+), P on O (4+), P on Ag (4+), P on Ag (3+), P on Sn (2+), Sn on O (6+), Sn on O (5+), Sn on Ag (3+) and Sn on Ag (2+) are left out, since each doesn't hold that charge here, and takes electrons from the valence band or from distant atoms. Ag on O (2−), P on O (3−), P on O (2−), Sn on P (3−) and Sn on P (2−) are left out, since each doesn't hold that charge here, and gives electrons to the conduction band or to distant atoms. Whether a defect holds a charge was tested only in PBEsol or r²SCAN, so a state that is left out might be held with the Fermi level between r²SCAN's band edge and HSE06's. The p-type limit lies beyond r²SCAN's own band edge, so such a state could pin the Fermi level sooner. One of the runs for O on P (−, spin 1) gave no usable energy, so a cheaper form may have been missed. A hole or an electron in a wide orbital that is made of a band's own states is taken to move with that band's edge from r²SCAN to HSE06. The formation energies above include that change, which is 0.69 eV for Sn on O (4−) and 0.35 eV for Sn on O (3−, spin 1/2).", "A self-trapped hole in the perfect crystal, which isn't counted here, costs nothing with the Fermi level 0.87 eV above the valence-band top, so by this method it pins the Fermi level there first."]}, "run_times": {"this_property": ["Our DFT code, r²SCAN single point (16 atoms, 48 k-points): 16 s on 4 vCPUs (Intel Xeon).", "Our DFT code, HSE06 single point with band energies (16 atoms, 48 k-points, bands at 2 k-points): 29 s on 16 vCPUs (AMD EPYC).", "Our DFT code, r²SCAN single point with band energies (16 atoms, 100 k-points, bands at 4 k-points): 20 s on 4 vCPUs (Intel Xeon).", "Our DFT code, r²SCAN DFPT Γ-point phonons, permittivity and Born charges with their ground state (16 atoms, 84 k-points, further k-points of its own for the field's response): 1.9 min on 16 vCPUs (Intel Xeon).", "pydefect, finite-size charge corrections, 243 runs: 2 to 4 s each on 4 vCPUs, summing to 10 min.", "Our DFT code, r²SCAN DFPT permittivity and Born charges with their ground state (16 atoms, 84 k-points, further k-points of its own for the field's response): 51 s on 16 vCPUs (AMD EPYC).", "Our DFT code, RPA@r²SCAN dielectric matrix at one q-point with its ground state (16 atoms, 3 k-points, 830 empty bands, 150 eV screening cutoff): 16 s on 16 vCPUs (Intel Xeon).", "Our DFT code, DD-RSH-CAM single point (16 atoms, 48 k-points): 81 s on 16 vCPUs (Intel Xeon).", "Our DFT code, DD-RSH-CAM's screened stand-in single point with band energies (16 atoms, 48 k-points, bands at 2 k-points): 1.7 min on 16 vCPUs (Intel Xeon).", "Its runs, timed or not, include those on the perfect crystal, and any on an element, but not those behind its hull of competing phases."]}}